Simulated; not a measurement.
{"formula": "NaAg2PuCl6", "space_group": "R-3", "property": "refractive index and optical absorption", "method": {"name": "r²SCAN+rVV10 by independent particles, moved to HSE06's gap, without excitons, local fields, phonons or spin–orbit coupling", "program": "dft", "known_error": "We have no test on magnets, and in our tests on 54 other crystals with direct gaps over 1.2 eV, it missed the refractive index measured below the gap by 3% on average."}, "notes": ["Spin–orbit coupling, which is left out, splits a partly filled f shell, and may change the gap and this spectrum markedly.", "The onsets share the error of HSE06's gap. We have no test on such magnets, and in our tests on four magnetic dioxides of actinides HSE06 missed the measured gap by 0.3 eV on average.", "Coordinates of k are in the reciprocal axes of the conventional cell.", "The remaining notes are on the crystal's structure and ground state.", "A partly filled 5f shell has several states in r²SCAN, and a calculation can end in one that is up to 0.1 eV per atom above the lowest, with another gap and another ranking of the magnetic orders.", "r²SCAN puts the filled 5f levels of plutonium too high and the empty ones too low, so the real gap may be much wider than r²SCAN's, as it was by 1.5 to 2 eV in our tests of three dioxides.", "With spin–orbit coupling a gap in r²SCAN+rVV10 is usually too narrow, so it needn't be nearer the real one than the gap without.", "r²SCAN+rVV10 can choose the wrong magnetic order, or give one to a crystal that really has none."], "caution": "Some of these results are doubtful; see the notes after them.", "structure": {"cell": {"a": 6.807, "c": 19.228}, "sites": [["Na", "3a", 0, 0, 0], ["Ag", "6c", 0, 0, 0.3144], ["Pu", "3b", 0, 0, 0.5], ["Cl", "18f", 0.0104, 0.3225, 0.5863]], "relaxed_in": "r²SCAN+rVV10", "starting_structure": "a calculated one from the Alexandria database"}, "values": {"refractive_index_at_long_wavelengths": 1.76, "electronic_permittivity": 3.09, "refractive_index_at_589_nm": 1.78, "refractive_index_at_589_nm_by_polarisation": {"across c": 1.77, "along c": 1.8}, "birefringence_at_long_wavelengths": 0.029, "birefringence_at_589_nm": 0.033, "abbe_number": 43, "onset_of_direct_absorption_at_1_per_μm_eV": 4.89, "onset_above_band_gap_eV": 1.35, "onset_of_direct_absorption_at_10_per_μm_eV": 4.95, "direct_absorption_at_589_nm_per_μm": 0, "efficiency_of_an_ideal_solar_cell_0.5_μm_thick_by_direct_absorption_percent": 0.3}, "ground_state": {"method": "r²SCAN+rVV10", "program": "dft", "energy_above_hull_meV_per_atom": 46, "magnetic_order": "ferromagnetic", "kind_of_order_is_decided_in_this_method": false}, "notes_on_the_results": {"notes": ["Every transition is moved up by 2.48 eV, which makes the least direct gap 3.54 eV, as in HSE06. That is also its band gap.", "The transition across r²SCAN+rVV10's least direct gap, at the zone-boundary point k = (0.5, 0, 0.5), is forbidden or nearly so: its Kane energy 2|p|²/m is under 0.01 eV. No transition at that point up to 3.0 eV higher has a mean Kane energy of 1 eV.", "Direct absorption that is under 1 per μm, but can still matter in a thick piece, begins at the least direct gap of 3.54 eV.", "Some polarisation reaches 1 per μm at 3.57 eV, and each has done so by 4.42 eV. But they don't all reach it at once until 4.92 eV. By axis, it is first reached at 4.90 eV across c and 3.77 eV along c.", "Up to 11 eV, the mean ε₂, smoothed by 0.1 eV, has peaks of 0.61 at 5.0 eV, 1.3 at 6.6 eV, 1.7 at 7.6 eV and 4.2 at 9.7 eV.", "The shift exceeds the gap that it corrects, so the strength of the absorption near the edge is uncertain. Where that absorption is strong, the index is uncertain too, even at long wavelengths. In a magnet one shift for all transitions is crude, and those within an ion's own shell, which colour many such crystals, are missing. Its magnetic order, with its orbitals, has less symmetry than the given structure, and so adds to any difference between polarisations. Domains, or warmth, would average that part out. With Pu, spin–orbit coupling could lower the edge by anything from almost nothing to about 1.2 eV, and no value from this spectrum is corrected for that. If p, d or f levels of Pu form a band edge, spin–orbit coupling mixes them, which can brighten a weak or forbidden transition, though not one that parity forbids, and can shrink the spread between polarisations. r²SCAN+rVV10 misplaces the f levels of Pu, so the transitions from or to them are unreliable.", "The order of its spins splits polarisations that the given structure makes alike, so the spread of the onsets is unsure, and the birefringence may owe something to that order.", "The remaining notes are on the crystal's structure and ground state.", "The ground state's moments on plutonium are the spins alone, without the orbital moments that spin–orbit coupling brings. The real moments on plutonium, and their order, may be quite different, or they may vanish.", "The magnetic order is undecided, since the lowest states are too close to rank with confidence.", "A distortion to a lower symmetry strains the crystal by up to 0.4% and shifts atoms by up to 0.01 Å, which is averaged out in the structure that is given."]}, "run_times": {"this_property": ["HSE06 single point with band energies, 2 runs (10 atoms, 3×3×3 k-mesh, bands at 7 k-points, spin-polarised): 4.5 to 6.2 min each on 16 vCPUs (Intel Xeon).", "PBEsol+U single point, 3 runs (10 atoms, 12 k-points, spin-polarised): 12 to 65 s each on 4 vCPUs (Intel Xeon), summing to 2.0 min.", "PBEsol+U search for the lowest filling of the orbitals (10 atoms, 12 k-points, spin-polarised, light settings): 91 s on 4 vCPUs (Intel Xeon).", "r²SCAN+rVV10 single point with independent-particle optics, 2 runs (10 atoms, 168 k-points, spin-polarised): 3.7 min (1 k-point for the optics, 28 empty bands) and 14 min (59 empty bands, k·p interpolation between the k-points) on 16 vCPUs (Intel Xeon).", "Together these used 7.7 vCPU-hours."]}}